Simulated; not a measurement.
{"formula": "RbSb", "space_group": "P2_1/c", "property": "band gap under pressure", "method": {"name": "r²SCAN+rVV10, from cells of slightly less and more volume with the shape and atoms relaxed, at 0 K", "program": "dft", "known_error": "In our tests of r²SCAN on nine mostly stiff crystals without moments, the gap's dE/d ln V was on average 1.0 eV from the measured one and its dE/dP 7 meV per GPa, though a soft crystal's error per GPa can be many times that."}, "notes": ["The slopes leave out spin–orbit coupling, which can change them.", "The remaining notes are on the crystal's structure and ground state.", "Without spin–orbit coupling, a narrow gap in r²SCAN+rVV10 of a compound of Sb, Te, Hg or Tl can be too wide as well as too narrow."], "caution": "Some of these results are doubtful; see the notes after them.", "structure": {"cell": {"a": 7.355, "b": 7.141, "c": 13.813, "beta": 114.13}, "sites": [["Rb", "4e", 0.2153, 0.0953, 0.3337], ["Rb", "4e", 0.2416, 0.6713, 0.5298], ["Sb", "4e", 0.3279, 0.172, 0.6282], ["Sb", "4e", 0.3279, 0.5948, 0.2843]], "relaxed_in": "r²SCAN+rVV10", "starting_structure": "a measured one from the Crystallography Open Database"}, "values": {"gap_slope_with_pressure_meV_per_GPa": 54.9, "gap_slope_with_log_volume_eV": -0.89, "least_direct_gap_slope_with_log_volume_eV": -1.08, "hydrostatic_bulk_modulus_GPa": 16.3}, "ground_state": {"method": "r²SCAN+rVV10", "program": "dft", "energy_above_hull_meV_per_atom": 0, "band_gap_eV": 0.9, "band_gap_with_spin_orbit_eV": 0.86, "magnetic_order": "none"}, "notes_on_the_results": {"notes": ["With 2% less and more volume (steps of 0.02 in ln V), and the shape and atoms relaxed, the pressure changes by +0.34 and −0.31 GPa, which is a bulk modulus of 16.3 GPa. Each 1% of volume changes a by 0.41%, b by 0.29% and c by 0.31%, and the angles too.", "The r²SCAN+rVV10 gap changes by +18 meV when squeezed and by −18 meV when stretched, so dE/d ln V is −0.89 eV and dE/dP is 54.9 meV per GPa.", "The least direct gap changes by +21 meV when squeezed and by −22 meV when stretched, so its dE/d ln V is −1.08 eV and its dE/dP is 66.6 meV per GPa.", "A slope of under 1 eV in the volume is within the method's error, so even its sign is unsure."]}, "run_times": {"this_property": ["r²SCAN+rVV10 relaxation in a fixed cell, 9 runs (16 atoms, 60 k-points): from 14 s (1 step) to 26 s (3 steps) on 16 vCPUs (AMD EPYC), summing to 3.2 min.", "r²SCAN+rVV10 single point with band energies, 3 runs (16 atoms, 36 k-points, bands at 42 k-points): 14 to 16 s each on 16 vCPUs (AMD EPYC), summing to 46 s.", "Together these used 63 vCPU-minutes."]}}